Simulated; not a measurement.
{"formula": "SrCaSi2P4", "space_group": "I-4", "property": "second-order optical susceptibility", "method": {"name": "r²SCAN perturbation theory to third order, for the electrons at low frequency with the ions held", "program": "The DFT code, with our own scripts for the figures over directions", "known_error": "In our tests on 17 crystals with gaps over 1.5 eV in r²SCAN, a main entry was typically 15% from the one measured with infrared light and at worst 3 times it, in NaNO₂, and small entries were far rougher."}, "notes": ["The response has local fields but no excitons, and keeps r²SCAN's own gap, which is about 1.7 eV on its k-mesh, though a mesh can miss the band edges.", "d is half of χ⁽²⁾, in Voigt's notation with x, y and z along a, b and c. Symmetry, and Kleinman's at low frequency, gives the entries that aren't listed, and all change sign in the inverted crystal.", "A powder's d is Kurtz and Perry's root mean square over orientations, which ignores phase matching. The largest d is a size, without its sign.", "The remaining notes are on the crystal's structure and ground state.", "The gap in r²SCAN is typically 20 to 30% too narrow, by our tests."], "values": {"powder_d_pm_per_V": 20.7, "largest_d_with_pump_and_harmonic_polarised_alike_pm_per_V": 28.3, "light_polarised_for_that_d": "at θ = 55° from z and φ = −39° from x", "d_pm_per_V": {"d14": 23.9, "d31": -5.45}, "refractive_indices_for_light_polarised": {"across c": 2.989, "along c": 2.808}, "miller_ratio_pm_per_V": 0.047}, "structure": {"cell": {"a": 6.72, "c": 7.911}, "sites": [["Sr", "2a", 0, 0, 0], ["Ca", "2c", 0, 0.5, 0.25], ["Si", "2b", 0, 0, 0.5], ["Si", "2d", 0, 0.5, 0.75], ["P", "8g", 0.1649, 0.2437, 0.6318]], "relaxed_in": "r²SCAN", "starting_structure": "a calculated one from the Open Quantum Materials Database"}, "ground_state": {"method": "r²SCAN", "program": "dft", "energy_above_hull_meV_per_atom": 32, "magnetic_order": "none"}, "notes_on_the_results": {"notes": ["Miller's ratio is the powder's d over the cube of the mean linear susceptibility. The run bounds its own numerical error at 0.06 pm/V in an entry of d."]}, "run_times": {"this_property": ["r²SCAN DFPT Raman tensors and χ⁽²⁾ with their ground state (8 atoms, 4×4×4 k-mesh, 6×6×6 k-mesh for the density and further k-points of its own for the field's response): 48 s on 16 vCPUs (AMD EPYC)."]}}